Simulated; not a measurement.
{"series": "Loss of NHMe from MCl(NHMe) as a radical, in the gas", "what_changes": "the central atom, M", "about": "These values are gathered from the members' own records, and the series may have further members that aren't given here. A pair of members is compared in the methods that have both. The methods disagree on it if two put it in opposite orders, each by more than any stated margin, and it's otherwise too close to tell if one is within that margin. Signs are counted likewise. A percentage is null where the mean size is within the margin. Agreement between methods doesn't show that they're right.", "quantities": [{"quantity": "the reaction's enthalpy at 298 K, in kJ/mol", "methods_and_checks": ["Single points, in Gaussian bases, on PBE0-D3(BJ) structures, with shared vibrational and spin–orbit terms. CCSD(T) is in a triple-zeta basis, with MP2's correction to quadruple zeta. A member may never have been made. The check that follows covers only the members that are marked as within it. On 36 measured main-group bond enthalpies (nearly all to H, halogens or alkyls, and none of them to Ga or In), ωB97M-V is off by a mean of 10 kJ/mol (3.1%), and passes the marks that were set beforehand."], "members": [{"member": "MgCl(NHMe)", "ωB97M-V": 310.2, "PBE0-D3(BJ)": 284.2, "r²SCAN-D4": 278.3, "ωB97M(2)": 297.7, "CCSD(T)": 309.4}, {"member": "ZnCl(NHMe)", "ωB97M-V": 303.6, "PBE0-D3(BJ)": 288.6, "r²SCAN-D4": 283.8, "ωB97M(2)": 311.6, "CCSD(T)": 320.7}, {"member": "SeCl(NHMe)", "ωB97M-V": 242.5, "PBE0-D3(BJ)": 242.9, "r²SCAN-D4": 234.0, "ωB97M(2)": 253.9, "CCSD(T)": 246.1}, {"member": "TeCl(NHMe)", "note": "TeCl has a degenerate ground state, whose spin–orbit lowering (about 22 kJ/mol to first order) is treated only roughly, and may be missed in part or wholly. Every method shares that error.", "ωB97M-V": 210.5, "PBE0-D3(BJ)": 210.1, "r²SCAN-D4": 200.0, "ωB97M(2)": 222.9, "CCSD(T)": 217.0}], "agreement": {"margin": 4.0, "all methods": {"on_each_member's_sign": {"agree": 4, "disagree": 0}, "on_each_pair's_order": {"agree": 5, "disagree": 1}}, "PBE0-D3(BJ) against ωB97M-V": {"on_each_member's_sign": {"agree": 4, "disagree": 0}, "on_each_pair's_order": {"agree": 5, "disagree": 1}, "mean_difference": -10.2, "mean_absolute_difference_as_percent_of_the_mean_size": 3.9, "mean_absolute_difference_in_changes_between_members_as_percent_of_their_mean_size": 26.0}, "r²SCAN-D4 against ωB97M-V": {"on_each_member's_sign": {"agree": 4, "disagree": 0}, "on_each_pair's_order": {"agree": 5, "disagree": 1}, "mean_difference": -17.7, "mean_absolute_difference_as_percent_of_the_mean_size": 6.6, "mean_absolute_difference_in_changes_between_members_as_percent_of_their_mean_size": 22.1}, "ωB97M(2) against ωB97M-V": {"on_each_member's_sign": {"agree": 4, "disagree": 0}, "on_each_pair's_order": {"agree": 5, "disagree": 1}, "mean_difference": 4.83, "mean_absolute_difference_as_percent_of_the_mean_size": 4.2, "mean_absolute_difference_in_changes_between_members_as_percent_of_their_mean_size": 21.7}, "CCSD(T) against ωB97M-V": {"on_each_member's_sign": {"agree": 4, "disagree": 0}, "on_each_pair's_order": {"agree": 5, "disagree": 1}, "mean_difference": 6.6, "mean_absolute_difference_as_percent_of_the_mean_size": 2.6, "mean_absolute_difference_in_changes_between_members_as_percent_of_their_mean_size": 15.7}}}, {"quantity": "the length of the bond that breaks, in Å", "methods_and_checks": ["Relaxed in PBE0-D3(BJ), in the DFT code. On 33 measured gas-phase bond lengths, PBE0-D3(BJ) is off by a mean of 0.009 Å (0.5%), and passes the marks that were set beforehand."], "members": [{"member": "MgCl(NHMe)", "PBE0-D3(BJ)": 1.878}, {"member": "ZnCl(NHMe)", "PBE0-D3(BJ)": 1.794}, {"member": "SeCl(NHMe)", "PBE0-D3(BJ)": 1.776}, {"member": "TeCl(NHMe)", "PBE0-D3(BJ)": 1.963}]}]}